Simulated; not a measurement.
{"formula": "Tl2ZnGeS4", "space_group": "I-42m", "property": "spin–orbit splittings at the band edges", "method": {"name": "r²SCAN with spin–orbit coupling", "program": "dft", "known_error": "In our tests on 11 semiconductors with no atom heavier than tellurium, r²SCAN's split-off energies were typically 5% under the measured ones (in Carrier and Wei, arXiv:cond-mat/0403409), while its gaps are usually too narrow, and its spin splittings have had only one test against measurement (Sakano et al., arXiv:1205.3005)."}, "notes": ["The bands, and so the gap, were made self-consistent with spin–orbit coupling, with no atom moved.", "Coordinates of k are in the reciprocal axes of the conventional cell.", "The remaining notes are on the crystal's structure and ground state.", "Without spin–orbit coupling, a narrow gap in r²SCAN+rVV10 of a compound of Sb, Te, Hg or Tl can be too wide as well as too narrow.", "With spin–orbit coupling a gap in r²SCAN+rVV10 is usually too narrow, so it needn't be nearer the real one than the gap without."], "values": {"r²SCAN_gap_without_the_coupling_eV": 1.01, "r²SCAN_gap_with_the_coupling_eV": 0.78, "valence_top_at": "zone-boundary point k = (1, 0, 0)", "conduction_bottom_at": "zone-boundary point k = (1, 0, 0)", "valence_spin_splitting_meV": 0, "valence_spin_splitting_coefficient_α_eV_Å": "under 0.05", "conduction_spin_splitting_meV": 0, "conduction_spin_splitting_coefficient_α_eV_Å": "under 0.05"}, "structure": {"cell": {"a": 7.745, "c": 6.217}, "sites": [["Tl", "4c", 0, 0.5, 0], ["Zn", "2a", 0, 0, 0], ["Ge", "2b", 0, 0, 0.5], ["S", "8i", 0.1556, 0.1556, 0.2669]], "relaxed_in": "r²SCAN+rVV10", "starting_structure": "a guess, made by putting other elements into a structure that a learned potential had relaxed, and scaling its cell"}, "ground_state": {"method": "r²SCAN+rVV10", "program": "dft", "energy_above_hull_meV_per_atom": 21, "magnetic_order": "none"}, "notes_on_the_results": {"notes": ["Without the coupling, neither edge is a threefold level that lies clear of the other bands, so no split-off energy is given.", "Spins at the valence edge: the band's two branches lie within 1 meV of each other. Near the zone-boundary point k = (1, 0, 0) they have no splitting that is linear in k, or one with a coefficient under 0.05 eV Å. The fit gives about 0.007, which is too small to be resolved here.", "Spins at the conduction edge: the band's two branches lie within 1 meV of each other. Near the zone-boundary point k = (1, 0, 0) they have no splitting that is linear in k, or one with a coefficient under 0.05 eV Å. The fit gives about 0.036, which is too small to be resolved here."]}, "run_times": {"this_property": ["r²SCAN single point, 2 runs (8 atoms): 8 s (45 k-points) and 14 s (192 k-points) on 4 vCPUs (Intel Xeon).", "r²SCAN single point with band energies, 4 runs (8 atoms, 45 k-points): from 6 s (bands at 10 k-points) to 21 s (bands at 60 k-points) on 4 vCPUs, summing to 42 s.", "r²SCAN+SOC single point with band energies (8 atoms, 45 k-points, with a search for the band edges over many further k-points): 25 s on 16 vCPUs (Intel Xeon).", "Together these used 11 vCPU-minutes."]}}